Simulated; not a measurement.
{"formula": "CsKPbCl6", "space_group": "P312", "property": "refractive index and optical absorption", "method": {"name": "r²SCAN+rVV10 by independent particles, moved to HSE06's gap, without excitons, local fields, phonons or spin–orbit coupling", "program": "dft", "known_error": "In our tests on 54 crystals with direct gaps over 1.2 eV, it missed the refractive index measured below the gap by 3% on average, while Abbe numbers were about a quarter too high, and absorption near the edge was often only half the measured."}, "notes": ["If p, d or f levels of Pb form a band edge, spin–orbit coupling mixes them, which can brighten a weak or forbidden transition, though not one that parity forbids.", "The onsets share the error of HSE06's gap. In our tests on 150 semiconductors to which it gave 1 to 4 eV, HSE06 missed the measured gap by 0.3 eV on average, and was up to about 1 eV too narrow in ionic ones.", "The remaining notes are on the crystal's structure and ground state.", "The gap of a halide in r²SCAN+rVV10 is typically 25 to 35% too narrow, by our tests."], "values": {"refractive_index_at_long_wavelengths": 1.67, "electronic_permittivity": 2.8, "refractive_index_at_589_nm": 1.73, "birefringence_at_long_wavelengths": 0.005, "birefringence_at_589_nm": 0.003, "abbe_number": 15, "onset_of_direct_absorption_at_1_per_μm_eV": 3.21, "onset_above_band_gap_eV": 0.17, "onset_of_direct_absorption_at_10_per_μm_eV": 3.47, "direct_absorption_at_589_nm_per_μm": 0, "efficiency_of_an_ideal_solar_cell_0.5_μm_thick_by_direct_absorption_percent": 2.7}, "structure": {"cell": {"a": 7.59, "c": 6.743}, "sites": [["Cs", "1a", 0, 0, 0], ["K", "1d", "1/3", "2/3", 0.5], ["Pb", "1f", "2/3", "1/3", 0.5], ["Cl", "6l", 0.4, 0.0542, 0.7192]], "relaxed_in": "r²SCAN+rVV10", "starting_structure": "a calculated one from the Alexandria database"}, "ground_state": {"method": "r²SCAN+rVV10", "program": "dft", "energy_above_hull_meV_per_atom": 95, "magnetic_order": "none"}, "notes_on_the_results": {"notes": ["Every transition is moved up by 0.87 eV, which makes the least direct gap 3.07 eV, as in HSE06. The band gap in HSE06 is 3.04 eV, and without phonons nothing is absorbed between the two.", "The transition across r²SCAN+rVV10's least direct gap, at Γ, is weak: its Kane energy 2|p|²/m is 0.01 eV, as a mean over polarisations (0.01 across c and 0.00 along c). That is summed over the 3 transitions within about 0.03 eV of the lowest. The first transition at that point whose mean Kane energy is 1 eV or more lies 2.33 eV higher.", "The polarisations' onsets lie close together: their spread, from where one reaches 1 per μm to where all do, is 0.02 eV.", "Up to 10 eV, the mean ε₂, smoothed by 0.1 eV, has peaks of 1.7 at 3.7 eV, 10 at 5.7 eV and 5.3 at 9.0 eV.", "Sunlight (AM1.5G) offers 1.7 mA/cm² above the band gap of 3.04 eV, of which a film 500 nm thick on a mirror, with no reflection at its front, absorbs 1.1. With only the radiative loss of a perfect absorber with that gap, a film's efficiency would be 2.7%."]}, "run_times": {"this_property": ["HSE06 single point with band energies (9 atoms, 36 k-points, bands at 3 k-points): 26 s on 16 vCPUs (Intel Xeon).", "r²SCAN+rVV10 single point with independent-particle optics (9 atoms, 80 k-points, 94 bands, k·p interpolation between the k-points): 47 s on 4 vCPUs (Intel Xeon).", "r²SCAN+rVV10 single point with independent-particle optics (9 atoms, 80 k-points, 1 k-point for the optics, 20 empty bands): 31 s on 4 vCPUs (Intel Xeon).", "Together these used 12 vCPU-minutes."]}}